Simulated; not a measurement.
{"formula": "TaMoN", "space_group": "P4/nmm", "property": "surface energy and work function", "of": {"face": "(1 0 1)", "termination": "MoN, with Ta at 0.79 Å beneath it as cut"}, "method": {"name": "r²SCAN on a slab", "program": "dft", "known_error": "In our r²SCAN tests, work functions were 0.2 eV too low on average and up to 0.7 (37 faces of 16 crystals), and five elements' mean surface energies within 21% of measurement; compounds' are untested."}, "notes": ["The surface stress is rough: in our test on one face of a metal, it went from 0.8 to 1.9 N/m with the mesh and the thickness.", "The cut breaks 15.5 Mo–Mo (2.65 to 3.08 Å), 15.5 Ta–Mo (2.86 Å), 15.5 Ta–N (2.20 Å), 15.5 Ta–Ta (3.08 to 3.39 Å) and 7.7 Mo–N (2.19 Å) bonds per nm², for the two new faces together.", "The slab is bare and stoichiometric. A learned potential (PET-OMat) chose its cut and starting positions, from which r²SCAN relaxed it. A reconstruction may have been missed, and no other thickness was tried.", "The values leave out spin–orbit coupling."], "structure": {"origin_choice": 2, "cell": {"a": 3.077, "c": 7.814}, "sites": [["Ta", "2c", 0.25, 0.25, 0.1664], ["Mo", "2c", 0.25, 0.25, 0.597], ["N", "2c", 0.25, 0.25, 0.8768]], "relaxed_in": "r²SCAN", "starting_structure": "a measured one from the Crystallography Open Database", "slab": {"atoms": 30, "thickness_A": 14.3, "surface_cell": {"a": 3.08, "b": 8.4, "gamma": 90.0}}}, "values": {"surface_energy_J_per_m2": 3.32, "work_function_eV": 4.08, "tensile_surface_stress_averaged_over_directions_N_per_m": 2.0, "outer_atoms_move_out_from_slab_middle_A": {"Mo": -0.09, "N": -0.22}}, "ground_state": {"method": "r²SCAN", "program": "dft", "energy_above_hull_meV_per_atom": 19, "magnetic_order": "none"}, "notes_on_the_results": {"notes": ["Another cut of this face gives 3.43 J/m²."]}, "run_times": {"this_property": ["The learned potential PET-OMat, screening and relaxations of candidate slabs, 3 runs (at most 112 atoms): from 27 s (1 face) to 68 s (13 faces) on 16 vCPUs (Intel Xeon), summing to 2.1 min.", "r²SCAN relaxation in a fixed cell, 5 runs (cell with vacuum): from 14 s (12 atoms, 144 k-points, 5 steps) to 20 min (60 atoms, 30 k-points, 9 steps) on 16 vCPUs (AMD EPYC), summing to 24 min.", "r²SCAN single point, 4 runs: from 7 s (6 atoms, 2,916 k-points) to 21 s (6 atoms, 2,898 k-points) on 4 vCPUs (AMD EPYC), summing to 52 s.", "r²SCAN single point, 5 runs: from 10 s (12 atoms, 1,386 k-points) to 1.9 min (60 atoms, 63 k-points, cell with vacuum) on 16 vCPUs (AMD EPYC), summing to 3.9 min.", "Together these used 8.1 vCPU-hours.", "These runs were for 5 cuts of its faces together."]}}